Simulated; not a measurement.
{"material": "amorphous SiSnO₄ on 4H-SiC", "family": "amorphous insulators on GaN and silicon carbide", "design": {"channel": "4H-SiC", "host": "Si", "guest": "Sn", "share": 0.5, "nitrogen": 0}, "what": "one periodic stack of amorphous SiSnO₄ and 4H-SiC(0001), with two interfaces", "formula": "Sn18C120H24O84Si138", "method": "Quenched from the melt with the learned potential PET-MAD, and partly relaxed in r²SCAN with the channel's inner planes held. The barriers use this stack's line-up, HSE06 edges for the channel, and dielectric-dependent PBE0 edges for the vibrating glass. The channel is two mirrored halves, whose backs are capped with hydrogen and face each other across a gap.", "check_against_measurements": {"summary": "Barriers for holes were compared with 18 photoemission values from three groups, mostly of simple oxides on GaN. A change of insulator within one group's values was 0.63 eV off, against 1.03 eV for predicting no change, but among the metal oxides alone it was hardly better than predicting no change. Barriers for electrons failed the same check (1.6 eV off, no better than no change), and oxynitrides, the interface's own dipole and the other properties are unchecked.", "properties": {"barrier for holes": {"bar": "missed, with an error in a change of 0.63 eV, where 0.5 was allowed and predicting no change gives 1.03", "least_change_taken_as_resolved": "0.65 eV"}}, "failed": {"barrier for electrons": "an error in a change of 1.63 eV, against a bar of 0.50 and 1.60 for predicting no change"}}, "known_limit": "Against 12 measured cases on GaN and SiC, ten of this method's conduction edges were within about 0.8 eV, as often high as low. MgO's was about 3 eV too low, and that of an oxide of Al and Ti 1.5 eV too high. So a change in the barrier for electrons between insulators was no better than predicting none.", "caveats": ["By our own rule, a cell is partly crystallised if its cations' strongest Bragg peak is over half a perfect crystal's. Glassy ones have 0.15 to 0.4 of it, and some lie between.", "The hybrid's gaps of these glasses can miss those of real films by about 2 eV either way. Silica's is 9.9 eV against a measured 8.9 (Afanas'ev and Stesmans, 2000), and MgO's barriers on GaN are 2.3 eV for holes and 0.1 for electrons, against a measured 1.2 and 2.8 (Supardan and colleagues, 2019)."], "against_photoemission": "This very pair wasn't compared. In the check's SiO₂ on 4H-SiC, the insulator's conduction edge over the channel's valence edge is 0.13 eV above one group's measured value, and the barrier for holes is 0.88 eV above one group's measured value. This design may miss by another amount.", "quench_ps": 13.8, "partly_crystallised": false, "strongest_bragg_peak_of_the_cations": 0.252, "barriers_ev": {"electrons": -1.599, "holes": 4.019}, "r2scan_gap_at_one_k_point_ev": 0.699, "largest_force_left_ev_angstrom": 0.105, "structure_from_learned_potential": {"lattice_angstrom": [[9.228, 5.328, 0.0], [-9.228, 5.328, 0.0], [0.0, 0.0, 46.422]], "sites_fractional": [["Si", 0.0021, 0.5067, 0.5904], ["Si", 0.1665, 0.8373, 0.5899], ["Si", 0.0042, 0.0069, 0.59], ["Si", 0.1669, 0.3344, 0.5898], ["Si", 0.3346, 0.6715, 0.5909], ["Si", 0.3323, 0.17, 0.5896], ["Si", 0.5019, 0.5048, 0.5897], ["Si", 0.6672, 0.8358, 0.5911], ["Si", 0.4984, 0.0018, 0.5915], ["Si", 0.6672, 0.3438, 0.5919], ["Si", 0.835, 0.6725, 0.5882], ["Si", 0.8318, 0.1728, 0.5922], ["C", 0.1682, 0.6705, 0.5763], ["C", 0.334, 0.0038, 0.5765], ["C", 0.1675, 0.1702, 0.575], ["C", 0.3338, 0.5035, 0.5776], ["C", 0.5019, 0.837, 0.577], ["C", 0.5002, 0.3367, 0.5767], ["C", 0.6671, 0.6712, 0.5757], ["C", 0.834, 0.0052, 0.5782], ["C", 0.6656, 0.173, 0.5787], ["C", 0.8345, 0.5038, 0.5764], ["C", 0.0009, 0.8387, 0.5765], ["C", 0.9999, 0.3369, 0.5776], ["Si", 0.167, 0.6673, 0.5362], ["Si", 0.3336, 0.0006, 0.5363], ["Si", 0.1667, 0.167, 0.5355], ["Si", 0.3335, 0.5007, 0.5365], ["Si", 0.5003, 0.8339, 0.5365], ["Si", 0.5002, 0.3336, 0.5362], ["Si", 0.6664, 0.6676, 0.5358], ["Si", 0.8332, 0.0011, 0.5368], ["Si", 0.6662, 0.168, 0.5371], ["Si", 0.8333, 0.5001, 0.5361], ["Si", 0.0003, 0.8344, 0.536], ["Si", 0.9996, 0.3336, 0.5366], ["C", 0.1667, 0.5, 0.5226], ["C", 0.3333, 0.8333, 0.5226], ["C", 0.1667, 1.0, 0.5226], ["C", 0.3333, 0.3333, 0.5226], ["C", 0.5, 0.6667, 0.5226], ["C", 0.5, 0.1667, 0.5226], ["C", 0.6667, 0.5, 0.5226], ["C", 0.8333, 0.8333, 0.5226], ["C", 0.6667, 1.0, 0.5226], ["C", 0.8333, 0.3333, 0.5226], ["C", 0.0, 0.6667, 0.5226], ["C", 0.0, 0.1667, 0.5226], ["Si", 0.1667, 0.5, 0.4818], ["Si", 0.3333, 0.8333, 0.4818], ["Si", 0.1667, 1.0, 0.4818], ["Si", 0.3333, 0.3333, 0.4818], ["Si", 0.5, 0.6667, 0.4818], ["Si", 0.5, 0.1667, 0.4818], ["Si", 0.6667, 0.5, 0.4818], ["Si", 0.8333, 0.8333, 0.4818], ["Si", 0.6667, 1.0, 0.4818], ["Si", 0.8333, 0.3333, 0.4818], ["Si", 0.0, 0.6667, 0.4818], ["Si", 0.0, 0.1667, 0.4818], ["C", 0.1667, 0.6667, 0.4683], ["C", 0.3333, 0.0, 0.4683], ["C", 0.1667, 0.1667, 0.4683], ["C", 0.3333, 0.5, 0.4683], ["C", 0.5, 0.8333, 0.4683], ["C", 0.5, 0.3333, 0.4683], ["C", 0.6667, 0.6667, 0.4683], ["C", 0.8333, 0.0, 0.4683], ["C", 0.6667, 0.1667, 0.4683], ["C", 0.8333, 0.5, 0.4683], ["C", 0.0, 0.8333, 0.4683], ["C", 0.0, 0.3333, 0.4683], ["Si", 0.1667, 0.6667, 0.4276], ["Si", 0.3333, 0.0, 0.4276], ["Si", 0.1667, 0.1667, 0.4276], ["Si", 0.3333, 0.5, 0.4276], ["Si", 0.5, 0.8333, 0.4276], ["Si", 0.5, 0.3333, 0.4276], ["Si", 0.6667, 0.6667, 0.4276], ["Si", 0.8333, 0.0, 0.4276], ["Si", 0.6667, 0.1667, 0.4276], ["Si", 0.8333, 0.5, 0.4276], ["Si", 0.0, 0.8333, 0.4276], ["Si", 0.0, 0.3333, 0.4276], ["C", 1.0, 0.5, 0.4142], ["C", 0.1667, 0.8333, 0.4142], ["C", 0.0, 0.0, 0.4142], ["C", 0.1667, 0.3333, 0.4142], ["C", 0.3333, 0.6667, 0.4142], ["C", 0.3333, 0.1667, 0.4142], ["C", 0.5, 0.5, 0.4142], ["C", 0.6667, 0.8333, 0.4142], ["C", 0.5, 1.0, 0.4142], ["C", 0.6667, 0.3333, 0.4142], ["C", 0.8333, 0.6667, 0.4142], ["C", 0.8333, 0.1667, 0.4142], ["Si", 1.0, 0.5, 0.3734], ["Si", 0.1667, 0.8333, 0.3734], ["Si", 0.0, 0.0, 0.3734], ["Si", 0.1667, 0.3333, 0.3734], ["Si", 0.3333, 0.6667, 0.3734], ["Si", 0.3333, 0.1667, 0.3734], ["Si", 0.5, 0.5, 0.3734], ["Si", 0.6667, 0.8333, 0.3734], ["Si", 0.5, 1.0, 0.3734], ["Si", 0.6667, 0.3333, 0.3734], ["Si", 0.8333, 0.6667, 0.3734], ["Si", 0.8333, 0.1667, 0.3734], ["C", 0.1667, 0.6667, 0.3598], ["C", 0.3333, 0.0, 0.3598], ["C", 0.1667, 0.1667, 0.3598], ["C", 0.3333, 0.5, 0.3598], ["C", 0.5, 0.8333, 0.3598], ["C", 0.5, 0.3333, 0.3598], ["C", 0.6667, 0.6667, 0.3598], ["C", 0.8333, 0.0, 0.3598], ["C", 0.6667, 0.1667, 0.3598], ["C", 0.8333, 0.5, 0.3598], ["C", 0.0, 0.8333, 0.3598], ["C", 0.0, 0.3333, 0.3598], ["H", 0.1667, 0.6667, 0.3367], ["H", 0.3333, 0.0, 0.3367], ["H", 0.1667, 0.1667, 0.3367], ["H", 0.3333, 0.5, 0.3367], ["H", 0.5, 0.8333, 0.3367], ["H", 0.5, 0.3333, 0.3367], ["H", 0.6667, 0.6667, 0.3367], ["H", 0.8333, 0.0, 0.3367], ["H", 0.6667, 0.1667, 0.3367], ["H", 0.8333, 0.5, 0.3367], ["H", 0.0, 0.8333, 0.3367], ["H", 0.0, 0.3333, 0.3367], ["Si", 0.0002, 0.5044, 0.0005], ["Si", 0.1694, 0.834, 0.0012], ["Si", 0.0019, 0.0019, 0.0005], ["Si", 0.1561, 0.3282, 0.998], ["Si", 0.3342, 0.6664, 0.999], ["Si", 0.3341, 0.1688, 0.004], ["Si", 0.4975, 0.4957, 0.998], ["Si", 0.6661, 0.8368, 0.9985], ["Si", 0.5011, 0.0014, 0.9998], ["Si", 0.6671, 0.3331, 0.0002], ["Si", 0.8332, 0.6704, 0.9981], ["Si", 0.8343, 0.1689, 0.9994], ["C", 0.1689, 0.6678, 0.0139], ["C", 0.3348, 0.0011, 0.0147], ["C", 0.1657, 0.1689, 0.0144], ["C", 0.3296, 0.4956, 0.0115], ["C", 0.4992, 0.8334, 0.0134], ["C", 0.5019, 0.3353, 0.0145], ["C", 0.6643, 0.6666, 0.0116], ["C", 0.8345, 0.0018, 0.0132], ["C", 0.6683, 0.1674, 0.0136], ["C", 0.8324, 0.5033, 0.013], ["C", 0.9999, 0.8332, 0.0135], ["C", 0.9975, 0.3354, 0.0136], ["Si", 0.1674, 0.6668, 0.0542], ["Si", 0.3338, 0.9998, 0.0547], ["Si", 0.166, 0.1675, 0.0545], ["Si", 0.3325, 0.4989, 0.0531], ["Si", 0.4998, 0.8331, 0.0538], ["Si", 0.5008, 0.3344, 0.0546], ["Si", 0.6661, 0.6666, 0.0531], ["Si", 0.8333, 0.0002, 0.0538], ["Si", 0.6673, 0.1667, 0.054], ["Si", 0.8331, 0.5009, 0.0538], ["Si", 0.9994, 0.8329, 0.054], ["Si", 0.9996, 0.3336, 0.054], ["C", 0.1667, 0.5, 0.0677], ["C", 0.3333, 0.8333, 0.0677], ["C", 0.1667, 1.0, 0.0677], ["C", 0.3333, 0.3333, 0.0677], ["C", 0.5, 0.6667, 0.0677], ["C", 0.5, 0.1667, 0.0677], ["C", 0.6667, 0.5, 0.0677], ["C", 0.8333, 0.8333, 0.0677], ["C", 0.6667, 1.0, 0.0677], ["C", 0.8333, 0.3333, 0.0677], ["C", 0.0, 0.6667, 0.0677], ["C", 0.0, 0.1667, 0.0677], ["Si", 0.1667, 0.5, 0.1085], ["Si", 0.3333, 0.8333, 0.1085], ["Si", 0.1667, 1.0, 0.1085], ["Si", 0.3333, 0.3333, 0.1085], ["Si", 0.5, 0.6667, 0.1085], ["Si", 0.5, 0.1667, 0.1085], ["Si", 0.6667, 0.5, 0.1085], ["Si", 0.8333, 0.8333, 0.1085], ["Si", 0.6667, 1.0, 0.1085], ["Si", 0.8333, 0.3333, 0.1085], ["Si", 0.0, 0.6667, 0.1085], ["Si", 0.0, 0.1667, 0.1085], ["C", 0.1667, 0.6667, 0.1221], ["C", 0.3333, 0.0, 0.1221], ["C", 0.1667, 0.1667, 0.1221], ["C", 0.3333, 0.5, 0.1221], ["C", 0.5, 0.8333, 0.1221], ["C", 0.5, 0.3333, 0.1221], ["C", 0.6667, 0.6667, 0.1221], ["C", 0.8333, 0.0, 0.1221], ["C", 0.6667, 0.1667, 0.1221], ["C", 0.8333, 0.5, 0.1221], ["C", 0.0, 0.8333, 0.1221], ["C", 0.0, 0.3333, 0.1221], ["Si", 0.1667, 0.6667, 0.1627], ["Si", 0.3333, 0.0, 0.1627], ["Si", 0.1667, 0.1667, 0.1627], ["Si", 0.3333, 0.5, 0.1627], ["Si", 0.5, 0.8333, 0.1627], ["Si", 0.5, 0.3333, 0.1627], ["Si", 0.6667, 0.6667, 0.1627], ["Si", 0.8333, 0.0, 0.1627], ["Si", 0.6667, 0.1667, 0.1627], ["Si", 0.8333, 0.5, 0.1627], ["Si", 0.0, 0.8333, 0.1627], ["Si", 0.0, 0.3333, 0.1627], ["C", 1.0, 0.5, 0.1762], ["C", 0.1667, 0.8333, 0.1762], ["C", 0.0, 0.0, 0.1762], ["C", 0.1667, 0.3333, 0.1762], ["C", 0.3333, 0.6667, 0.1762], ["C", 0.3333, 0.1667, 0.1762], ["C", 0.5, 0.5, 0.1762], ["C", 0.6667, 0.8333, 0.1762], ["C", 0.5, 1.0, 0.1762], ["C", 0.6667, 0.3333, 0.1762], ["C", 0.8333, 0.6667, 0.1762], ["C", 0.8333, 0.1667, 0.1762], ["Si", 1.0, 0.5, 0.217], ["Si", 0.1667, 0.8333, 0.217], ["Si", 0.0, 0.0, 0.217], ["Si", 0.1667, 0.3333, 0.217], ["Si", 0.3333, 0.6667, 0.217], ["Si", 0.3333, 0.1667, 0.217], ["Si", 0.5, 0.5, 0.217], ["Si", 0.6667, 0.8333, 0.217], ["Si", 0.5, 1.0, 0.217], ["Si", 0.6667, 0.3333, 0.217], ["Si", 0.8333, 0.6667, 0.217], ["Si", 0.8333, 0.1667, 0.217], ["C", 0.1667, 0.6667, 0.2305], ["C", 0.3333, 0.0, 0.2305], ["C", 0.1667, 0.1667, 0.2305], ["C", 0.3333, 0.5, 0.2305], ["C", 0.5, 0.8333, 0.2305], ["C", 0.5, 0.3333, 0.2305], ["C", 0.6667, 0.6667, 0.2305], ["C", 0.8333, 0.0, 0.2305], ["C", 0.6667, 0.1667, 0.2305], ["C", 0.8333, 0.5, 0.2305], ["C", 0.0, 0.8333, 0.2305], ["C", 0.0, 0.3333, 0.2305], ["H", 0.1667, 0.6667, 0.2536], ["H", 0.3333, 0.0, 0.2536], ["H", 0.1667, 0.1667, 0.2536], ["H", 0.3333, 0.5, 0.2536], ["H", 0.5, 0.8333, 0.2536], ["H", 0.5, 0.3333, 0.2536], ["H", 0.6667, 0.6667, 0.2536], ["H", 0.8333, 0.0, 0.2536], ["H", 0.6667, 0.1667, 0.2536], ["H", 0.8333, 0.5, 0.2536], ["H", 0.0, 0.8333, 0.2536], ["H", 0.0, 0.3333, 0.2536], ["O", 0.164, 0.8365, 0.6244], ["Sn", 0.7102, 0.8468, 0.667], ["O", 0.855, 0.056, 0.9214], ["O", 0.9399, 0.5113, 0.8282], ["O", 0.0074, 0.8137, 0.8], ["O", 0.3058, 0.153, 0.8294], ["O", 0.9651, 0.3596, 0.9227], ["O", 0.9767, 0.3545, 0.6693], ["O", 0.0054, 0.7529, 0.723], ["O", 0.6296, 0.1194, 0.9099], ["O", 0.7967, 0.8184, 0.7052], ["O", 0.4705, 0.8111, 0.9174], ["O", 0.5811, 0.5978, 0.751], ["Si", 0.9818, 0.2268, 0.9377], ["O", 0.802, 0.0094, 0.8615], ["Sn", 0.8216, 0.6345, 0.7009], ["O", 0.5669, 0.8789, 0.6884], ["O", 0.4869, 0.9903, 0.6261], ["Sn", 0.0887, 0.9298, 0.7618], ["O", 0.1439, 0.6548, 0.6727], ["O", 0.1074, 0.2364, 0.9123], ["Sn", 0.4991, 0.3143, 0.9423], ["O", 0.1402, 0.4299, 0.8696], ["O", 0.6709, 0.3832, 0.627], ["Sn", 0.3172, 0.8286, 0.6472], ["Sn", 0.2848, 0.147, 0.8752], ["Si", 0.6776, 0.5349, 0.6383], ["O", 0.2474, 0.9925, 0.7322], ["O", 0.822, 0.6673, 0.6233], ["O", 0.3209, 0.5177, 0.9163], ["O", 0.0298, 0.0503, 0.7276], ["Si", 0.8192, 0.3468, 0.8357], ["Si", 0.4847, 0.6489, 0.7693], ["O", 0.2484, 0.6512, 0.7263], ["Si", 0.1778, 0.5064, 0.7459], ["O", 0.7839, 0.5833, 0.7815], ["O", 0.1309, 0.3653, 0.7258], ["Sn", 0.3729, 0.8428, 0.7878], ["O", 0.2271, 0.6618, 0.8115], ["Si", 0.1717, 0.1736, 0.6384], ["O", 0.3346, 0.1694, 0.9684], ["Sn", 0.2649, 0.5267, 0.8366], ["O", 0.004, 0.5209, 0.9662], ["Si", 0.011, 0.5243, 0.9314], ["O", 0.4976, 0.8051, 0.7622], ["O", 0.7167, 0.4778, 0.7279], ["O", 0.3357, 0.6622, 0.9643], ["Si", 0.6264, 0.2353, 0.8895], ["O", 0.6767, 0.303, 0.8162], ["Sn", 0.0218, 0.6192, 0.7923], ["O", 0.4319, 0.6774, 0.857], ["Sn", 0.7948, 0.7619, 0.8019], ["O", 0.5259, 0.5142, 0.6247], ["O", 0.0188, 0.0118, 0.9656], ["Sn", 0.4411, 0.1652, 0.7435], ["O", 0.8366, 0.6844, 0.9627], ["O", 0.9001, 0.5749, 0.919], ["O", 0.1812, 0.789, 0.7681], ["O", 0.7689, 0.9587, 0.8082], ["Si", 0.3321, 0.666, 0.9292], ["O", 0.267, 0.3725, 0.8133], ["O", 0.328, 0.347, 0.877], ["O", 0.0296, 0.0281, 0.625], ["Sn", 0.9, 0.9387, 0.8926], ["Si", 0.88, 0.089, 0.8302], ["O", 0.8714, 0.0545, 0.6695], ["Si", 0.2194, 0.3857, 0.8951], ["O", 0.3335, 0.675, 0.6259], ["O", 0.712, 0.1632, 0.6825], ["O", 0.8223, 0.1831, 0.627], ["O", 0.5939, 0.3531, 0.9049], ["O", 0.0201, 0.8615, 0.9194], ["Si", 0.8472, 0.1903, 0.6618], ["O", 0.7675, 0.3197, 0.869], ["O", 0.4924, 0.4745, 0.9627], ["Sn", 0.2039, 0.794, 0.7114], ["O", 0.4802, 0.1483, 0.8663], ["Si", 0.202, 0.2008, 0.81], ["O", 0.8628, 0.5291, 0.671], ["O", 0.8623, 0.8705, 0.7607], ["O", 0.7658, 0.7378, 0.9079], ["O", 0.1955, 0.1368, 0.7778], ["Sn", 0.4898, 0.1341, 0.8221], ["Si", 0.8719, 0.7053, 0.9284], ["O", 0.6664, 0.8297, 0.6262], ["O", 0.3347, 0.9312, 0.6829], ["O", 0.176, 0.1828, 0.6722], ["Si", 0.9997, 0.5127, 0.66], ["O", 0.1659, 0.3132, 0.6247], ["Si", 0.6512, 0.4931, 0.7581], ["O", 0.7631, 0.0282, 0.7277], ["O", 0.8374, 0.1692, 0.9637], ["O", 0.5595, 0.6756, 0.8016], ["O", 0.88, 0.2386, 0.8268], ["O", 0.7526, 0.751, 0.8435], ["Sn", 0.1755, 0.9976, 0.9453], ["O", 0.0386, 0.4839, 0.7648], ["O", 0.1154, 0.3025, 0.9637], ["O", 0.1795, 0.8409, 0.9662], ["Sn", 0.1937, 0.2338, 0.7123], ["O", 0.3145, 0.5291, 0.7666], ["O", 0.3254, 0.128, 0.9169], ["Sn", 0.6097, 0.8241, 0.8393], ["O", 0.5413, 0.3333, 0.7701], ["O", 0.4148, 0.0502, 0.7828], ["Si", 0.8547, 0.9479, 0.7302], ["O", 0.5058, 0.0088, 0.9651], ["O", 0.0401, 0.1183, 0.8235], ["Si", 0.6387, 0.0345, 0.7065], ["O", 0.6683, 0.8493, 0.964], ["O", 0.0026, 0.5138, 0.6251], ["O", 0.6778, 0.62, 0.6691], ["O", 0.0803, 0.0041, 0.8706], ["O", 0.4985, 0.9408, 0.824], ["O", 0.6614, 0.33, 0.9653], ["O", 0.3144, 0.1744, 0.6247], ["Sn", 0.6364, 0.9805, 0.9377], ["O", 0.5421, 0.0686, 0.728], ["O", 0.3922, 0.2898, 0.7198], ["O", 0.1726, 0.6441, 0.9206]]}, "structure_after_r2scan": {"lattice_angstrom": [[9.228, 5.328, 0.0], [-9.228, 5.328, 0.0], [0.0, 0.0, 46.422]], "sites_fractional": [["Si", 0.0005, 0.5011, 0.59], ["Si", 0.165, 0.8334, 0.59], ["Si", 0.0028, 0.0028, 0.5895], ["Si", 0.1659, 0.3309, 0.5896], ["Si", 0.3337, 0.6669, 0.5904], ["Si", 0.332, 0.1665, 0.589], ["Si", 0.4996, 0.5007, 0.589], ["Si", 0.666, 0.8316, 0.5908], ["Si", 0.4977, 0.9987, 0.5913], ["Si", 0.6659, 0.3389, 0.5912], ["Si", 0.8334, 0.6685, 0.5883], ["Si", 0.8306, 0.167, 0.592], ["C", 0.1666, 0.6668, 0.5766], ["C", 0.3329, 0.0001, 0.5767], ["C", 0.1667, 0.1671, 0.575], ["C", 0.3322, 0.4997, 0.5773], ["C", 0.501, 0.8339, 0.577], ["C", 0.4992, 0.3333, 0.5764], ["C", 0.6661, 0.6677, 0.5757], ["C", 0.8328, 0.001, 0.5781], ["C", 0.6653, 0.1693, 0.5788], ["C", 0.834, 0.5008, 0.5765], ["C", 0.9995, 0.8347, 0.5767], ["C", 0.9985, 0.3323, 0.5777], ["Si", 0.1668, 0.6667, 0.5362], ["Si", 0.3333, 0.9999, 0.5362], ["Si", 0.1666, 0.1666, 0.5354], ["Si", 0.3331, 0.5, 0.5362], ["Si", 0.5002, 0.8334, 0.5364], ["Si", 0.4999, 0.333, 0.5359], ["Si", 0.6663, 0.6671, 0.5356], ["Si", 0.8331, 0.0003, 0.5366], ["Si", 0.6662, 0.1673, 0.5369], ["Si", 0.8333, 0.4997, 0.536], ["Si", 0.0001, 0.8336, 0.5359], ["Si", 0.9995, 0.3327, 0.5365], ["C", 0.1667, 0.5, 0.5226], ["C", 0.3333, 0.8333, 0.5226], ["C", 0.1667, 1.0, 0.5226], ["C", 0.3333, 0.3333, 0.5226], ["C", 0.5, 0.6667, 0.5226], ["C", 0.5, 0.1667, 0.5226], ["C", 0.6667, 0.5, 0.5226], ["C", 0.8333, 0.8333, 0.5226], ["C", 0.6667, 1.0, 0.5226], ["C", 0.8333, 0.3333, 0.5226], ["C", 0.0, 0.6667, 0.5226], ["C", 0.0, 0.1667, 0.5226], ["Si", 0.1667, 0.5, 0.4818], ["Si", 0.3333, 0.8333, 0.4818], ["Si", 0.1667, 1.0, 0.4818], ["Si", 0.3333, 0.3333, 0.4818], ["Si", 0.5, 0.6667, 0.4818], ["Si", 0.5, 0.1667, 0.4818], ["Si", 0.6667, 0.5, 0.4818], ["Si", 0.8333, 0.8333, 0.4818], ["Si", 0.6667, 1.0, 0.4818], ["Si", 0.8333, 0.3333, 0.4818], ["Si", 0.0, 0.6667, 0.4818], ["Si", 0.0, 0.1667, 0.4818], ["C", 0.1667, 0.6667, 0.4683], ["C", 0.3333, 0.0, 0.4683], ["C", 0.1667, 0.1667, 0.4683], ["C", 0.3333, 0.5, 0.4683], ["C", 0.5, 0.8333, 0.4683], ["C", 0.5, 0.3333, 0.4683], ["C", 0.6667, 0.6667, 0.4683], ["C", 0.8333, 0.0, 0.4683], ["C", 0.6667, 0.1667, 0.4683], ["C", 0.8333, 0.5, 0.4683], ["C", 0.0, 0.8333, 0.4683], ["C", 0.0, 0.3333, 0.4683], ["Si", 0.1667, 0.6667, 0.4276], ["Si", 0.3333, 0.0, 0.4276], ["Si", 0.1667, 0.1667, 0.4276], ["Si", 0.3333, 0.5, 0.4276], ["Si", 0.5, 0.8333, 0.4276], ["Si", 0.5, 0.3333, 0.4276], ["Si", 0.6667, 0.6667, 0.4276], ["Si", 0.8333, 0.0, 0.4276], ["Si", 0.6667, 0.1667, 0.4276], ["Si", 0.8333, 0.5, 0.4276], ["Si", 0.0, 0.8333, 0.4276], ["Si", 0.0, 0.3333, 0.4276], ["C", 1.0, 0.5, 0.4142], ["C", 0.1667, 0.8333, 0.4142], ["C", 0.0, 0.0, 0.4142], ["C", 0.1667, 0.3333, 0.4142], ["C", 0.3333, 0.6667, 0.4142], ["C", 0.3333, 0.1667, 0.4142], ["C", 0.5, 0.5, 0.4142], ["C", 0.6667, 0.8333, 0.4142], ["C", 0.5, 1.0, 0.4142], ["C", 0.6667, 0.3333, 0.4142], ["C", 0.8333, 0.6667, 0.4142], ["C", 0.8333, 0.1667, 0.4142], ["Si", 1.0, 0.5, 0.3734], ["Si", 0.1667, 0.8333, 0.3734], ["Si", 0.0, 0.0, 0.3734], ["Si", 0.1667, 0.3333, 0.3734], ["Si", 0.3333, 0.6667, 0.3734], ["Si", 0.3333, 0.1667, 0.3734], ["Si", 0.5, 0.5, 0.3734], ["Si", 0.6667, 0.8333, 0.3734], ["Si", 0.5, 1.0, 0.3734], ["Si", 0.6667, 0.3333, 0.3734], ["Si", 0.8333, 0.6667, 0.3734], ["Si", 0.8333, 0.1667, 0.3734], ["C", 0.1667, 0.6667, 0.3598], ["C", 0.3333, 0.0, 0.3598], ["C", 0.1667, 0.1667, 0.3598], ["C", 0.3333, 0.5, 0.3598], ["C", 0.5, 0.8333, 0.3598], ["C", 0.5, 0.3333, 0.3598], ["C", 0.6667, 0.6667, 0.3598], ["C", 0.8333, 0.0, 0.3598], ["C", 0.6667, 0.1667, 0.3598], ["C", 0.8333, 0.5, 0.3598], ["C", 0.0, 0.8333, 0.3598], ["C", 0.0, 0.3333, 0.3598], ["H", 0.1667, 0.6667, 0.3367], ["H", 0.3333, 0.0, 0.3367], ["H", 0.1667, 0.1667, 0.3367], ["H", 0.3333, 0.5, 0.3367], ["H", 0.5, 0.8333, 0.3367], ["H", 0.5, 0.3333, 0.3367], ["H", 0.6667, 0.6667, 0.3367], ["H", 0.8333, 0.0, 0.3367], ["H", 0.6667, 0.1667, 0.3367], ["H", 0.8333, 0.5, 0.3367], ["H", 0.0, 0.8333, 0.3367], ["H", 0.0, 0.3333, 0.3367], ["Si", 0.0006, 0.5024, 0.0009], ["Si", 0.1694, 0.8318, 0.0016], ["Si", 0.0018, 0.0004, 0.0007], ["Si", 0.1569, 0.3274, 0.9989], ["Si", 0.3344, 0.6642, 0.9993], ["Si", 0.3347, 0.168, 0.0042], ["Si", 0.4986, 0.4948, 0.9982], ["Si", 0.6666, 0.8344, 0.9992], ["Si", 0.5005, 0.9993, 0.0003], ["Si", 0.6681, 0.3316, 0.0005], ["Si", 0.8339, 0.6683, 0.9986], ["Si", 0.8343, 0.1672, 0.0003], ["C", 0.1693, 0.6658, 0.0138], ["C", 0.3346, 0.9999, 0.0146], ["C", 0.1661, 0.1674, 0.0144], ["C", 0.3306, 0.4946, 0.0116], ["C", 0.4992, 0.8315, 0.0134], ["C", 0.5027, 0.3342, 0.0144], ["C", 0.6652, 0.6651, 0.0117], ["C", 0.8346, 0.0001, 0.0133], ["C", 0.6679, 0.1656, 0.0137], ["C", 0.8331, 0.5017, 0.0131], ["C", 0.0001, 0.832, 0.0134], ["C", 0.9978, 0.3343, 0.0139], ["Si", 0.1675, 0.6665, 0.0543], ["Si", 0.3338, 0.9995, 0.0548], ["Si", 0.1661, 0.1672, 0.0547], ["Si", 0.3327, 0.4986, 0.0533], ["Si", 0.4997, 0.8328, 0.0539], ["Si", 0.5009, 0.3342, 0.0547], ["Si", 0.6661, 0.6661, 0.0533], ["Si", 0.8335, 0.9999, 0.054], ["Si", 0.6672, 0.1664, 0.0542], ["Si", 0.8331, 0.5005, 0.054], ["Si", 0.9994, 0.8327, 0.0541], ["Si", 0.9995, 0.3335, 0.0543], ["C", 0.1667, 0.5, 0.0677], ["C", 0.3333, 0.8333, 0.0677], ["C", 0.1667, 1.0, 0.0677], ["C", 0.3333, 0.3333, 0.0677], ["C", 0.5, 0.6667, 0.0677], ["C", 0.5, 0.1667, 0.0677], ["C", 0.6667, 0.5, 0.0677], ["C", 0.8333, 0.8333, 0.0677], ["C", 0.6667, 1.0, 0.0677], ["C", 0.8333, 0.3333, 0.0677], ["C", 0.0, 0.6667, 0.0677], ["C", 0.0, 0.1667, 0.0677], ["Si", 0.1667, 0.5, 0.1085], ["Si", 0.3333, 0.8333, 0.1085], ["Si", 0.1667, 1.0, 0.1085], ["Si", 0.3333, 0.3333, 0.1085], ["Si", 0.5, 0.6667, 0.1085], ["Si", 0.5, 0.1667, 0.1085], ["Si", 0.6667, 0.5, 0.1085], ["Si", 0.8333, 0.8333, 0.1085], ["Si", 0.6667, 1.0, 0.1085], ["Si", 0.8333, 0.3333, 0.1085], ["Si", 0.0, 0.6667, 0.1085], ["Si", 0.0, 0.1667, 0.1085], ["C", 0.1667, 0.6667, 0.1221], ["C", 0.3333, 0.0, 0.1221], ["C", 0.1667, 0.1667, 0.1221], ["C", 0.3333, 0.5, 0.1221], ["C", 0.5, 0.8333, 0.1221], ["C", 0.5, 0.3333, 0.1221], ["C", 0.6667, 0.6667, 0.1221], ["C", 0.8333, 0.0, 0.1221], ["C", 0.6667, 0.1667, 0.1221], ["C", 0.8333, 0.5, 0.1221], ["C", 0.0, 0.8333, 0.1221], ["C", 0.0, 0.3333, 0.1221], ["Si", 0.1667, 0.6667, 0.1627], ["Si", 0.3333, 0.0, 0.1627], ["Si", 0.1667, 0.1667, 0.1627], ["Si", 0.3333, 0.5, 0.1627], ["Si", 0.5, 0.8333, 0.1627], ["Si", 0.5, 0.3333, 0.1627], ["Si", 0.6667, 0.6667, 0.1627], ["Si", 0.8333, 0.0, 0.1627], ["Si", 0.6667, 0.1667, 0.1627], ["Si", 0.8333, 0.5, 0.1627], ["Si", 0.0, 0.8333, 0.1627], ["Si", 0.0, 0.3333, 0.1627], ["C", 1.0, 0.5, 0.1762], ["C", 0.1667, 0.8333, 0.1762], ["C", 0.0, 0.0, 0.1762], ["C", 0.1667, 0.3333, 0.1762], ["C", 0.3333, 0.6667, 0.1762], ["C", 0.3333, 0.1667, 0.1762], ["C", 0.5, 0.5, 0.1762], ["C", 0.6667, 0.8333, 0.1762], ["C", 0.5, 1.0, 0.1762], ["C", 0.6667, 0.3333, 0.1762], ["C", 0.8333, 0.6667, 0.1762], ["C", 0.8333, 0.1667, 0.1762], ["Si", 1.0, 0.5, 0.217], ["Si", 0.1667, 0.8333, 0.217], ["Si", 0.0, 0.0, 0.217], ["Si", 0.1667, 0.3333, 0.217], ["Si", 0.3333, 0.6667, 0.217], ["Si", 0.3333, 0.1667, 0.217], ["Si", 0.5, 0.5, 0.217], ["Si", 0.6667, 0.8333, 0.217], ["Si", 0.5, 1.0, 0.217], ["Si", 0.6667, 0.3333, 0.217], ["Si", 0.8333, 0.6667, 0.217], ["Si", 0.8333, 0.1667, 0.217], ["C", 0.1667, 0.6667, 0.2305], ["C", 0.3333, 0.0, 0.2305], ["C", 0.1667, 0.1667, 0.2305], ["C", 0.3333, 0.5, 0.2305], ["C", 0.5, 0.8333, 0.2305], ["C", 0.5, 0.3333, 0.2305], ["C", 0.6667, 0.6667, 0.2305], ["C", 0.8333, 0.0, 0.2305], ["C", 0.6667, 0.1667, 0.2305], ["C", 0.8333, 0.5, 0.2305], ["C", 0.0, 0.8333, 0.2305], ["C", 0.0, 0.3333, 0.2305], ["H", 0.1667, 0.6667, 0.2536], ["H", 0.3333, 0.0, 0.2536], ["H", 0.1667, 0.1667, 0.2536], ["H", 0.3333, 0.5, 0.2536], ["H", 0.5, 0.8333, 0.2536], ["H", 0.5, 0.3333, 0.2536], ["H", 0.6667, 0.6667, 0.2536], ["H", 0.8333, 0.0, 0.2536], ["H", 0.6667, 0.1667, 0.2536], ["H", 0.8333, 0.5, 0.2536], ["H", 0.0, 0.8333, 0.2536], ["H", 0.0, 0.3333, 0.2536], ["O", 0.1621, 0.8305, 0.625], ["Sn", 0.7121, 0.8254, 0.6659], ["O", 0.8497, 0.0522, 0.9218], ["O", 0.9276, 0.4679, 0.8278], ["O", 0.9913, 0.7619, 0.7987], ["O", 0.2925, 0.1077, 0.8301], ["O", 0.9694, 0.354, 0.9228], ["O", 0.9745, 0.3332, 0.6692], ["O", 0.9989, 0.7122, 0.7244], ["O", 0.6228, 0.1051, 0.9109], ["O", 0.7987, 0.7917, 0.7047], ["O", 0.4727, 0.7971, 0.9172], ["O", 0.563, 0.5532, 0.7499], ["Si", 0.9799, 0.221, 0.9397], ["O", 0.7921, 0.96, 0.8612], ["Sn", 0.8127, 0.6035, 0.7011], ["O", 0.571, 0.8521, 0.6893], ["O", 0.487, 0.9879, 0.6262], ["Sn", 0.0778, 0.8773, 0.7607], ["O", 0.1432, 0.6317, 0.6717], ["O", 0.1042, 0.2209, 0.9142], ["Sn", 0.5036, 0.3139, 0.9429], ["O", 0.1301, 0.4078, 0.8702], ["O", 0.6669, 0.374, 0.6267], ["Sn", 0.3192, 0.8219, 0.6456], ["Sn", 0.2835, 0.1334, 0.8757], ["Si", 0.6694, 0.5224, 0.6372], ["O", 0.2436, 0.94, 0.7332], ["O", 0.8159, 0.6593, 0.6237], ["O", 0.3153, 0.503, 0.9167], ["O", 0.0293, 0.0104, 0.7279], ["Si", 0.8117, 0.3031, 0.836], ["Si", 0.4669, 0.6023, 0.7687], ["O", 0.2289, 0.604, 0.7263], ["Si", 0.1603, 0.4605, 0.746], ["O", 0.7628, 0.537, 0.7804], ["O", 0.1096, 0.316, 0.7269], ["Sn", 0.3695, 0.8013, 0.7898], ["O", 0.2243, 0.6127, 0.8123], ["Si", 0.1717, 0.1669, 0.6374], ["O", 0.3364, 0.1699, 0.9683], ["Sn", 0.2624, 0.4774, 0.8373], ["O", 0.0044, 0.5151, 0.9663], ["Si", 0.0129, 0.5181, 0.9318], ["O", 0.4821, 0.7596, 0.7619], ["O", 0.702, 0.4404, 0.7263], ["O", 0.3367, 0.6564, 0.9644], ["Si", 0.6221, 0.22, 0.8901], ["O", 0.6699, 0.2464, 0.8156], ["Sn", 0.0216, 0.5775, 0.7935], ["O", 0.4271, 0.6321, 0.8579], ["Sn", 0.7791, 0.7138, 0.7997], ["O", 0.5206, 0.5072, 0.6242], ["O", 0.0185, 0.0106, 0.9654], ["Sn", 0.4297, 0.1177, 0.7444], ["O", 0.8387, 0.679, 0.963], ["O", 0.9024, 0.5687, 0.9189], ["O", 0.1787, 0.7473, 0.7711], ["O", 0.745, 0.9128, 0.8087], ["Si", 0.332, 0.6549, 0.9296], ["O", 0.2465, 0.3171, 0.8133], ["O", 0.3178, 0.3318, 0.876], ["O", 0.0286, 0.0218, 0.6247], ["Sn", 0.9068, 0.9383, 0.8964], ["Si", 0.8667, 0.0413, 0.8296], ["O", 0.8713, 0.0333, 0.6699], ["Si", 0.211, 0.369, 0.8962], ["O", 0.3335, 0.6666, 0.6256], ["O", 0.7121, 0.1381, 0.6835], ["O", 0.8188, 0.166, 0.6273], ["O", 0.5915, 0.3406, 0.9047], ["O", 0.024, 0.8561, 0.9201], ["Si", 0.8453, 0.1684, 0.6616], ["O", 0.7612, 0.2921, 0.869], ["O", 0.4965, 0.4746, 0.9627], ["Sn", 0.1971, 0.7518, 0.7094], ["O", 0.4762, 0.131, 0.8669], ["Si", 0.1863, 0.146, 0.8092], ["O", 0.8641, 0.5074, 0.672], ["O", 0.8537, 0.833, 0.7606], ["O", 0.7698, 0.7325, 0.9084], ["O", 0.1908, 0.0825, 0.7777], ["Sn", 0.4789, 0.0889, 0.8237], ["Si", 0.8743, 0.6983, 0.929], ["O", 0.6614, 0.8234, 0.6261], ["O", 0.3376, 0.9015, 0.684], ["O", 0.1763, 0.1701, 0.6714], ["Si", 0.9971, 0.4904, 0.6593], ["O", 0.166, 0.3079, 0.6248], ["Si", 0.6342, 0.449, 0.7567], ["O", 0.7663, 0.001, 0.7284], ["O", 0.8374, 0.1658, 0.9643], ["O", 0.5396, 0.6272, 0.801], ["O", 0.8788, 0.1973, 0.8295], ["O", 0.7413, 0.6966, 0.8409], ["Sn", 0.1777, 0.9954, 0.9466], ["O", 0.0233, 0.4383, 0.7655], ["O", 0.1157, 0.301, 0.9644], ["O", 0.1797, 0.8365, 0.9664], ["Sn", 0.1846, 0.1979, 0.7119], ["O", 0.2977, 0.4814, 0.766], ["O", 0.3237, 0.1185, 0.9169], ["Sn", 0.6053, 0.7752, 0.8408], ["O", 0.5298, 0.2901, 0.7695], ["O", 0.4127, 0.0087, 0.784], ["Si", 0.853, 0.9161, 0.7304], ["O", 0.5028, 0.0035, 0.9653], ["O", 0.0181, 0.0586, 0.8192], ["Si", 0.6418, 0.0074, 0.7071], ["O", 0.6692, 0.8433, 0.9644], ["O", 0.9986, 0.4991, 0.625], ["O", 0.6712, 0.5958, 0.6693], ["O", 0.0758, 0.0059, 0.8711], ["O", 0.4808, 0.8952, 0.827], ["O", 0.6644, 0.3276, 0.9653], ["O", 0.3153, 0.1695, 0.6243], ["Sn", 0.6304, 0.9692, 0.939], ["O", 0.5454, 0.0376, 0.7293], ["O", 0.3769, 0.2396, 0.7207], ["O", 0.1745, 0.6371, 0.9206]]}, "definitions": "The barrier for holes is the channel's valence edge less the insulator's, and that for electrons is the insulator's conduction edge less the channel's. By our own rule, the glass's valence edge passes over one filled level for every 20 anions, which in oxides usually puts it 0.2 to 0.7 eV under the highest, and with nitrogen can put it further. Its conduction edge passes over up to as many empty levels that are spread over fewer than ten atoms.", "run_times": ["r²SCAN and HSE06 on the channel's crystal (8 atoms): 8 s on 16 vCPUs (Intel Xeon).", "melt, quench and vibrations of the glass with PET-MAD, 6 runs (114 atoms): 2,376 to 2,597 s each on 4 vCPUs (AMD EPYC).", "r²SCAN relaxation of the glass in the DFT code, 6 runs (114 atoms): 171 to 1,532 s each on 16 vCPUs (AMD EPYC, Intel Xeon).", "levels of the glass in the DFT code, once with HSE06 and twice with dielectric-dependent PBE0, 6 runs (114 atoms): 334 to 746 s each on 16 vCPUs (AMD EPYC, Intel Xeon).", "melt and quench of the insulator on the channel with PET-MAD, 10 runs (288 atoms): 1,012 to 2,187 s each on 16 vCPUs (AMD EPYC, Intel Xeon).", "r²SCAN relaxation of the stack in the DFT code, 10 runs (384 atoms): 265 to 891 s each on 16 vCPUs (AMD EPYC, Intel Xeon)."]}